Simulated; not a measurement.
{"material": "amorphous In₃₈Al₂₃Si₂₀Sn₁₉ oxide", "family": "amorphous oxide semiconductors", "design": {"base": "In", "second": "Sn", "second_percent": 19, "third": "Al", "third_percent": 23, "fourth": "Si", "fourth_percent": 20}, "nominal_atomic_percent": {"Al": 8.53, "In": 14.1, "O": 62.89, "Si": 7.42, "Sn": 7.05}, "method": "One cell of this glass, which learned potentials quenched from the melt and DFT then relaxed. One cell's values scatter about the glass's. Springs kept the hot anions from pairing. So fast a quench leaves more disorder than a real glass has, and the composition may really crystallise or unmix. VASP then calculated the cells in r²SCAN+rVV10 at one k-point, without spin. A cell counts as relaxed if no force is over 0.15 eV/Å. A learned potential proposes how the ions follow a strain or a field, and directions in which it slides are pinned. That can leave one cell's modulus a fifth too high. The moduli are Voigt's averages, an upper bound. Neighbours are counted within 1.32 times the cation's usual distance to its three nearest anions, and their means are over the cations. The mean bond length averages each kind of bond's median. The formation energy is from the elements' crystals and molecules, whose runs had their own cutoff and k-meshes, with no correction. The electrons' responses are plain r²SCAN's. The spectrum is of independent electrons on a finer mesh, with the empty bands raised by HSE06's shift. Tauc's line is fitted where α is 30,000 to 200,000 per cm, and no gap is given where it ends well below the cells' lowest transitions. The index is at 633 nm, from ε∞ in a finite field, with that spectrum's dispersion.", "check_against_measurements": {"summary": "Against measurements on dense films and bulk glasses of oxides and oxynitrides, this method's mean error, and its root-mean-square error in a change, were: density 1% low and 5% (45 cases); Young's modulus 18% low and 21% (29 cases); index 1% high and 3% (34 cases); dielectric constant κ 3% low and 37% (76 cases); Tauc gap 13% low and 23% (31 cases, and 1 with no value). Over amorphous materials of all sorts, they were 1% high and 2% for 50 bond lengths, and 1% high and 13% for 53 coordination numbers. No formation energy or thermal conductivity was compared.", "properties": {"density": {"bar": "met", "least_change_taken_as_resolved": "12%"}, "Young's modulus": {"bar": "missed, with an error in a change of 21% (23% among films), against a bar of 11% and 64% for predicting no change", "least_change_taken_as_resolved": "26%"}, "refractive index": {"bar": "missed, with an error in a change of 4.1% among films, against a bar of 3.5% and 19% for predicting no change", "least_change_taken_as_resolved": "7%"}, "dielectric constant κ": {"bar": "missed, with an error in a change of 37% (45% among films), against a bar of 15% and 90% for predicting no change", "least_change_taken_as_resolved": "57%"}, "mean bond length": {"bar": "missed, with an error in a change of 2.7% among films, against a bar of 2% and 22% for predicting no change", "least_change_taken_as_resolved": "4%"}, "mean coordination number": {"bar": "missed, with an error in a change of 13% (15% among films), against a bar of 10% and 69% for predicting no change", "least_change_taken_as_resolved": "17%"}}}, "atoms_in_the_cell": {"Al": 9, "In": 15, "O": 64, "Si": 7, "Sn": 7}, "density_g_per_cm3": 5.225, "youngs_modulus_gpa": 98.336, "mean_coordination": 5.079, "mean_bond_length_angstrom": 1.981, "formation_energy_ev_per_atom": -2.326, "static_dielectric_constant": 13.272, "refractive_index": 1.873, "tauc_gap_ev": 3.225, "bulk_modulus_gpa": 91.613, "shear_modulus_gpa": 37.217, "electronic_dielectric_constant": 3.398, "hse06_gap_between_levels_at_gamma_ev": 2.798, "failures": [], "structure_from_the_learned_potential": {"cubic_cell_side_angstrom": 10.872, "positions_angstrom": {"Al": [[6.287, 8.88, 6.933], [6.828, 2.035, 0.145], [3.437, 3.632, 1.402], [10.619, 5.586, 9.057], [3.11, 0.513, 0.757], [0.071, 0.773, 0.849], [8.987, 9.922, 6.96], [0.769, 7.702, 7.704], [2.565, 5.721, 6.105]], "In": [[7.741, 4.41, 8.945], [6.005, 5.758, 6.516], [4.831, 5.822, 3.625], [9.33, 1.891, 3.414], [9.045, 7.132, 6.468], [10.571, 9.737, 3.679], [10.572, 2.946, 6.811], [1.088, 10.8, 8.776], [6.698, 1.707, 5.864], [3.71, 8.225, 7.962], [8.512, 4.577, 4.809], [3.33, 2.109, 5.897], [7.976, 10.036, 0.914], [7.53, 7.59, 9.623], [3.714, 9.398, 4.504]], "O": [[5.746, 7.378, 7.881], [0.612, 4.083, 8.4], [6.466, 5.012, 4.546], [8.188, 0.914, 10.221], [7.462, 0.892, 3.774], [3.533, 3.464, 8.508], [8.595, 2.507, 5.608], [9.116, 6.649, 4.309], [0.516, 4.933, 2.296], [6.174, 3.031, 1.716], [1.643, 0.449, 1.919], [9.127, 9.925, 5.098], [5.661, 2.199, 9.734], [10.604, 3.779, 4.916], [4.196, 4.652, 0.201], [1.622, 9.029, 3.939], [10.55, 4.755, 10.697], [6.522, 0.601, 1.189], [1.734, 7.422, 1.022], [3.925, 1.858, 1.589], [0.472, 7.213, 9.441], [5.851, 5.913, 1.772], [5.088, 2.212, 4.568], [3.986, 9.914, 0.951], [9.056, 8.561, 10.788], [4.949, 1.746, 7.186], [0.506, 10.105, 10.757], [0.222, 0.894, 4.134], [4.344, 7.363, 0.028], [2.09, 2.59, 3.326], [8.054, 5.333, 6.739], [7.899, 8.754, 7.861], [6.433, 5.824, 10.197], [10.763, 1.57, 9.978], [10.75, 6.167, 7.229], [2.795, 0.5, 4.549], [4.468, 9.507, 9.315], [7.894, 3.507, 10.829], [1.577, 6.215, 4.62], [2.345, 6.77, 7.447], [2.361, 3.964, 5.781], [10.33, 8.711, 6.95], [6.421, 8.86, 0.072], [5.403, 10.284, 3.622], [2.492, 1.044, 10.054], [6.936, 8.058, 5.458], [1.858, 3.457, 0.446], [8.889, 6.073, 9.127], [6.018, 4.002, 7.832], [1.809, 9.173, 7.906], [4.588, 9.284, 6.361], [8.551, 6.271, 1.676], [10.611, 2.473, 1.541], [9.724, 0.273, 8.036], [8.597, 3.746, 2.924], [3.83, 7.649, 3.315], [4.193, 6.039, 5.639], [9.687, 0.052, 1.971], [7.989, 8.682, 2.786], [1.45, 1.692, 7.47], [10.432, 7.965, 2.449], [7.1, 10.564, 6.41], [3.215, 4.759, 2.8], [8.986, 2.738, 8.33]], "Si": [[1.702, 1.066, 3.466], [4.787, 8.963, 10.788], [5.107, 5.954, 0.271], [8.931, 7.295, 2.832], [9.311, 1.395, 9.181], [0.326, 3.944, 1.018], [5.017, 2.836, 8.437]], "Sn": [[1.892, 7.306, 2.936], [7.451, 4.614, 1.565], [1.852, 2.829, 9.3], [7.223, 9.744, 4.366], [5.607, 1.373, 2.806], [0.09, 8.173, 0.253], [1.413, 4.308, 3.949]]}}, "structure_relaxed_by_dft": {"cubic_cell_side_angstrom": 10.847, "positions_angstrom": {"Al": [[6.275, 8.875, 6.926], [6.797, 2.035, 0.152], [3.444, 3.62, 1.384], [10.595, 5.575, 9.04], [3.092, 0.504, 0.747], [0.067, 0.777, 0.854], [8.99, 9.905, 6.941], [0.797, 7.684, 7.697], [2.567, 5.702, 6.107]], "In": [[7.704, 4.395, 8.927], [6.015, 5.764, 6.467], [4.817, 5.817, 3.596], [9.301, 1.867, 3.416], [9.05, 7.116, 6.479], [10.547, 9.699, 3.694], [10.538, 2.942, 6.799], [1.086, 10.783, 8.742], [6.672, 1.722, 5.889], [3.729, 8.197, 7.99], [8.516, 4.57, 4.784], [3.293, 2.078, 5.897], [7.952, 10.017, 0.927], [7.517, 7.575, 9.597], [3.697, 9.347, 4.512]], "O": [[5.763, 7.359, 7.87], [0.598, 4.071, 8.387], [6.483, 5.026, 4.472], [8.152, 0.914, 10.204], [7.426, 0.896, 3.777], [3.518, 3.484, 8.469], [8.576, 2.496, 5.602], [9.125, 6.652, 4.311], [0.516, 4.941, 2.303], [6.118, 3.039, 1.732], [1.636, 0.447, 1.916], [9.092, 9.908, 5.092], [5.635, 2.229, 9.719], [10.581, 3.763, 4.901], [4.168, 4.636, 0.159], [1.614, 8.979, 3.931], [10.517, 4.762, 10.681], [6.49, 0.607, 1.194], [1.747, 7.418, 1.003], [3.9, 1.847, 1.584], [0.473, 7.195, 9.424], [5.809, 5.916, 1.725], [5.059, 2.209, 4.586], [3.95, 9.871, 0.931], [9.036, 8.556, 10.75], [4.906, 1.693, 7.194], [0.516, 10.096, 10.734], [0.218, 0.882, 4.139], [4.317, 7.347, 10.776], [2.1, 2.571, 3.355], [8.05, 5.311, 6.71], [7.917, 8.715, 7.819], [6.41, 5.8, 10.127], [10.733, 1.579, 9.972], [10.754, 6.149, 7.209], [2.783, 0.464, 4.553], [4.566, 9.527, 9.266], [7.862, 3.505, 10.824], [1.585, 6.2, 4.619], [2.369, 6.747, 7.454], [2.356, 3.951, 5.785], [10.358, 8.713, 6.923], [6.412, 8.802, 0.129], [5.364, 10.254, 3.611], [2.495, 1.054, 10.018], [6.888, 8.039, 5.436], [1.853, 3.462, 0.449], [8.867, 6.058, 9.082], [6.014, 3.95, 7.745], [1.844, 9.143, 7.942], [4.57, 9.256, 6.365], [8.51, 6.255, 1.682], [10.602, 2.473, 1.554], [9.71, 0.28, 8.026], [8.59, 3.723, 2.907], [3.826, 7.634, 3.278], [4.192, 6.014, 5.615], [9.66, 0.056, 1.973], [7.966, 8.668, 2.789], [1.44, 1.688, 7.442], [10.403, 7.956, 2.42], [7.08, 10.548, 6.413], [3.204, 4.745, 2.778], [8.95, 2.736, 8.315]], "Si": [[1.7, 1.047, 3.47], [4.791, 8.949, 10.749], [5.08, 5.939, 0.218], [8.912, 7.286, 2.828], [9.285, 1.399, 9.173], [0.322, 3.948, 1.023], [4.992, 2.825, 8.401]], "Sn": [[1.887, 7.263, 2.914], [7.406, 4.602, 1.591], [1.849, 2.839, 9.283], [7.183, 9.731, 4.362], [5.572, 1.368, 2.82], [0.094, 8.17, 0.25], [1.415, 4.291, 3.952]]}}, "run_times": ["melt and quench on the learned potential PET-MAD-S 1.6 (with VASP's single points, to correct its pressure), 6 runs (97 to 102 atoms): 1,844 to 6,821 s each on 16 vCPUs (AMD EPYC, Intel Xeon).", "r²SCAN+rVV10 relaxation in VASP, 6 runs (97 to 102 atoms): 367 to 1,748 s each on 16 vCPUs (AMD EPYC, Intel Xeon).", "r²SCAN response to a field in VASP, 4 runs (97 to 102 atoms): 1,276 to 4,311 s each on 16 vCPUs (AMD EPYC).", "r²SCAN+rVV10 force constants in VASP, 4 runs (97 to 102 atoms): 912 to 1,647 s each on 16 vCPUs (AMD EPYC).", "r²SCAN+rVV10 elastic constants in VASP, 6 runs (97 to 102 atoms): 903 to 2,137 s each on 16 vCPUs (AMD EPYC, Intel Xeon).", "HSE06 levels in VASP, 4 runs (97 to 102 atoms): 205 to 323 s each on 16 vCPUs (AMD EPYC).", "r²SCAN optical spectrum in VASP, 4 runs (97 to 102 atoms): 822 to 2,414 s each on 16 vCPUs (AMD EPYC, Intel Xeon)."]}